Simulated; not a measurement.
{"formula": "AgAu2Zn", "space_group": "Cmmm", "property": "plasma frequency and Fermi velocity", "method": {"name": "r²SCAN", "program": "The DFT code and BoltzTraP2 26.3.1", "known_error": "In our tests on 28 metals, its plasma frequencies missed the measured ones by 13% in the median and were mostly too high, most of all in the magnets Fe and FeSn, at 1.7 and 2.6 times the measured."}, "notes": ["BoltzTraP2 interpolated the bands from 3312 irreducible k-points. The sums over the Fermi surface are at 300 K, without spin–orbit coupling. The plasma frequency is Drude's, unscreened. All electrons are taken to have one mean free path λ, which isn't calculated. Correlations that make electrons heavier are left out."], "values": {"plasma_frequency_eV": 7.94, "rms_fermi_velocity_1e5_m_per_s": 12.3, "resistivity_times_mean_free_path_1e-16_ohm_m2": 9.92, "lowest_plasma_frequency_eV": 7.33, "highest_plasma_frequency_eV": 8.28, "resistivity_times_mean_free_path_along_best_axis_1e-16_ohm_m2": 9.4, "resistivity_times_mean_free_path_along_worst_axis_1e-16_ohm_m2": 11.1}, "structure": {"cell": {"a": 5.758, "b": 7.752, "c": 2.979}, "sites": [["Ag", "2a", 0, 0, 0], ["Au", "4f", 0.25, 0.25, 0.5], ["Zn", "2b", 0.5, 0, 0]], "relaxed_in": "r²SCAN", "starting_structure": "a calculated one from the Alexandria database"}, "ground_state": {"method": "r²SCAN", "program": "dft", "energy_above_hull_meV_per_atom": 36, "magnetic_order": "none"}, "notes_on_the_results": {"notes": ["The plasma frequency is 8.28 eV along b, 8.18 along a and 7.33 along c, with a root mean square of 7.94. On their own k-mesh, these sums have 0.27 states per eV and atom at the Fermi level.", "The resistivity times λ is 9.40 × 10⁻¹⁶ Ω m² along a, 9.47 along b and 11.1 along c, with a harmonic mean of 9.92.", "The remaining notes are on the crystal's structure and ground state.", "The crystal lies 36 meV per atom above another structure of this formula, one built by analogy with a form of CuAgAu₂, in space group P4/mmm."]}, "run_times": {"this_property": ["r²SCAN single point with band energies, 5 runs (4 atoms, 704 k-points): from 13 s (bands at 185 k-points) to 27 s (bands at 320 k-points) on 4 vCPUs (Intel Xeon), summing to 95 s.", "r²SCAN single point with band energies, 3 runs (4 atoms, 704 k-points): from 7 s (bands at 1,233 k-points) to 14 s (bands at 1,656 k-points) on 16 vCPUs, summing to 28 s.", "BoltzTraP2, band interpolation and Boltzmann transport, 3 runs (4 atoms, 3 bands): from 6 s (185 irreducible k-points) to 11 s (1,233 irreducible k-points) on 4 vCPUs (AMD EPYC), summing to 24 s.", "BoltzTraP2, band interpolation and Boltzmann transport (4 atoms, 3 bands, 3,312 irreducible k-points): 42 s on 32 vCPUs (AMD EPYC).", "Together these used 38 vCPU-minutes."]}}